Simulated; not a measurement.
{"formula": "Na2Cr2PaS6", "space_group": "C2/m", "property": "electric field gradients and quadrupole couplings", "method": {"name": "r²SCAN", "program": "dft", "known_error": "In our tests on 74 crystals, none a known magnet or with a U, 83 quadrupole couplings lay typically 10% from the measured ones, but small ones can be far off, and in four salts with nearly degenerate d orbitals Fe's Mössbauer splittings were mostly 1.6 to 3 times too large."}, "notes": ["The gradients are for atoms at rest. Vzz is the tensor's principal value of largest size. A coupling is the size of eQVzz/h, for the isotope's tabulated quadrupole moment Q (Stone, IAEA, INDC(NDS)-0833, 2021). A site's number counts its element's sites in the structure's order.", "Spin–orbit coupling is left out, which can move the gradients at and beside Pa. In our tests it moved some heavy elements' by next to nothing, and Bi's in Bi₂Se₃ by over half.", "The gradients are those of the magnetic state, whose order, uneven filling of the orbitals or slight distortion can give a site a gradient or an asymmetry that the structure's symmetry forbids. Where it makes a site's atoms differ, the largest is given. An NQR line leaves out the hyperfine field of that order, which would split it.", "The remaining notes are on the crystal's structure and ground state.", "Few compounds of Pa have been made, so a missing competing phase is likelier than usual.", "A partly filled 5f shell has several states in r²SCAN, and a calculation can end in one that is up to 0.1 eV per atom above the lowest, with another gap and another ranking of the magnetic orders.", "r²SCAN puts the filled 5f levels of protactinium too high and the empty ones too low, which can close a gap, and then makes its magnetic order unreliable.", "Without a U, r²SCAN can turn an insulating sulfide or selenide with moments into a metal, as r²SCAN did GaV₄S₈ in our tests, though most such metals had no gap in HSE06 either.", "r²SCAN can give a metal moments that are too large, or that the real one lacks, and can choose the wrong order."], "caution": "Some of these results are doubtful; see the notes after them.", "values": {"sites": {"Na": {"Vzz_1e21_V_per_m2": -0.54, "asymmetry": 0.13, "Vzz_axis": "at 42° to its shortest bond (to S)", "isotope": "23Na", "quadrupole_coupling_size_MHz": 1.36, "highest_NQR_line_MHz": 0.683}, "Cr": {"Vzz_1e21_V_per_m2": -1.27, "asymmetry": 0.32, "isotope": "53Cr", "quadrupole_coupling_size_MHz": 4.62, "highest_NQR_line_MHz": 2.35}, "Pa": {"Vzz_1e21_V_per_m2": null}, "S1": {"Vzz_1e21_V_per_m2": -5.96, "asymmetry": 0.23, "isotope": "33S", "quadrupole_coupling_size_MHz": 10.0, "highest_NQR_line_MHz": 5.04}, "S2": {"Vzz_1e21_V_per_m2": -5.43, "asymmetry": 0.41, "isotope": "33S", "quadrupole_coupling_size_MHz": 9.1, "highest_NQR_line_MHz": 4.68}}}, "structure": {"cell": {"a": 6.329, "b": 11.037, "c": 7.063, "beta": 107.53}, "sites": [["Na", "4g", 0, 0.1642, 0], ["Cr", "4h", 0, 0.3341, 0.5], ["Pa", "2c", 0, 0, 0.5], ["S", "4i", 0.2877, 0, 0.2911], ["S", "8j", 0.2408, 0.1793, 0.7082]], "relaxed_in": "r²SCAN", "starting_structure": "a calculated one from the Alexandria database"}, "ground_state": {"method": "r²SCAN", "program": "dft", "energy_above_hull_meV_per_atom": 27, "magnetic_order": "ferromagnetic", "kind_of_order_is_decided_in_this_method": false}, "notes_on_the_results": {"notes": ["In 10²¹ V/m², Vzz comes out as +18.2 (asymmetry 0.31) at Pa. That isn't given as a value, since the f shell may be partly filled, and this calculation can't be relied on for which of its orbitals are filled.", "At Cr, S1 and S2, a coarser mesh of k-points may change the gradient by up to a quarter, or by 0.04 × 10²¹ V/m² where it is small.", "The remaining notes are on the crystal's structure and ground state.", "The ground state's moments on protactinium are the spins alone, without the orbital moments that spin–orbit coupling brings. The real moments on protactinium, and their order, may be quite different, or they may vanish.", "The magnetic order is undecided, since the lowest states are too close to rank with confidence."]}, "run_times": {"this_property": ["r²SCAN single point with electric field gradients, 2 runs (11 atoms, spin-polarised): 29 s (448 k-points) and 1.7 min (900 k-points) on 16 vCPUs."]}}